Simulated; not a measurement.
{"series": "O in place of N, in a stack of monoclinic HfO₂(001) between TaN(001) electrodes, by its depth", "what_changes": "its depth", "about": "These values are gathered from the members' own records, and the series may have further members that aren't given here. A pair of members is compared in the methods that have both. The methods disagree on it if two put it in opposite orders, each by more than any stated margin, and it's otherwise too close to tell if one is within that margin. Signs are counted likewise. A percentage is null where the mean size is within the margin. Agreement between methods doesn't show that they're right.", "quantities": [{"quantity": "the formation energy at the electrode's Fermi level, with atoms from their elements, in eV", "methods_and_checks": ["Plane-wave PAW DFT, with waves that fade out about a cutoff of 510 eV and end at 561, a shifted 2×2×1 k-mesh and 0.2 eV of Gaussian smearing, extrapolated to none. The meta-GGA r²SCAN relaxed all the atoms, and so did the screened hybrid HSE06 for a defect that was put over 3.5 Å into the oxide. The other values, with the meta-GGA LAK's and the GGA PBEsol's, are single points on r²SCAN's structures. Each functional's last run had a search for lower electronic states, and a free spin unless a note says otherwise. A hybrid gives the oxide the widest gap of these, and is the least suited to the metal. Against 10 measured barriers for electrons, in stacks with stoichiometric interfaces, HSE06 was 1.34 eV off on average (42% of their size), mostly too low. That failed our check, as it did no better between like cases than predicting no change. Against 8 measured barriers for electrons, in stacks with oxidised interfaces, HSE06 was 0.80 eV off on average (25% of their size), mostly too low. That failed our check, as it did no better between like cases than predicting no change. A defect's shift of the barrier had the measured sign in 9 of 9 cases in HSE06, as a median over sites, though 7 of those medians were under 0.1 eV. No formation energy or size of a shift was checked. The cell is neutral, so any charge on the defect comes from the electrodes, whose Fermi level sets it. Every value is for this cell's 7.5 × 10¹³ defects per cm², with no correction to a lone defect. Inside the oxide that density favours smaller charges, lowers a positive defect's levels and raises a negative one's. No value has vibrations or temperature. The electrode has drawn O outwards, so that the oxide's outer layers are rebuilt and have O vacancies of their own. "], "members": [{"member": "4.3 Å inside the electrode from interface 1, where N62 had six Ta", "note": "The clean oxide has filled states of its own in its gap, 0.5 eV under the Fermi level in r²SCAN.", "HSE06": -1.08, "LAK": -1.18, "r²SCAN": -1.16, "PBEsol": -1.03}, {"member": "in the electrode's outer plane at interface 1, where N107 had five Ta", "note": "The clean oxide has filled states of its own in its gap, 0.5 eV under the Fermi level in r²SCAN.", "HSE06": -1.25, "LAK": -1.46, "r²SCAN": -1.4, "PBEsol": -1.25}], "agreement": {"margin": 0.05, "all methods": {"on_each_member's_sign": {"agree": 2, "disagree": 0}, "on_each_pair's_order": {"agree": 1, "disagree": 0}}, "LAK against HSE06": {"on_each_member's_sign": {"agree": 2, "disagree": 0}, "on_each_pair's_order": {"agree": 1, "disagree": 0}, "mean_difference": -0.155, "mean_absolute_difference_as_percent_of_the_mean_size": 13.3, "mean_absolute_difference_in_changes_between_members_as_percent_of_their_mean_size": 64.7}, "r²SCAN against HSE06": {"on_each_member's_sign": {"agree": 2, "disagree": 0}, "on_each_pair's_order": {"agree": 1, "disagree": 0}, "mean_difference": -0.115, "mean_absolute_difference_as_percent_of_the_mean_size": 9.9, "mean_absolute_difference_in_changes_between_members_as_percent_of_their_mean_size": 41.2}, "PBEsol against HSE06": {"on_each_member's_sign": {"agree": 2, "disagree": 0}, "on_each_pair's_order": {"agree": 1, "disagree": 0}, "mean_difference": 0.025, "mean_absolute_difference_as_percent_of_the_mean_size": 2.1, "mean_absolute_difference_in_changes_between_members_as_percent_of_their_mean_size": 29.4}}}, {"quantity": "the shift of the electron barrier at the nearer interface, in eV", "methods_and_checks": ["Plane-wave PAW DFT, with waves that fade out about a cutoff of 510 eV and end at 561, a shifted 2×2×1 k-mesh and 0.2 eV of Gaussian smearing, extrapolated to none. The meta-GGA r²SCAN relaxed all the atoms, and so did the screened hybrid HSE06 for a defect that was put over 3.5 Å into the oxide. The other values, with the meta-GGA LAK's and the GGA PBEsol's, are single points on r²SCAN's structures. Each functional's last run had a search for lower electronic states, and a free spin unless a note says otherwise. A hybrid gives the oxide the widest gap of these, and is the least suited to the metal. Against 10 measured barriers for electrons, in stacks with stoichiometric interfaces, HSE06 was 1.34 eV off on average (42% of their size), mostly too low. That failed our check, as it did no better between like cases than predicting no change. Against 8 measured barriers for electrons, in stacks with oxidised interfaces, HSE06 was 0.80 eV off on average (25% of their size), mostly too low. That failed our check, as it did no better between like cases than predicting no change. A defect's shift of the barrier had the measured sign in 9 of 9 cases in HSE06, as a median over sites, though 7 of those medians were under 0.1 eV. No formation energy or size of a shift was checked. The cell is neutral, so any charge on the defect comes from the electrodes, whose Fermi level sets it. Every value is for this cell's 7.5 × 10¹³ defects per cm², with no correction to a lone defect. Inside the oxide that density favours smaller charges, lowers a positive defect's levels and raises a negative one's. No value has vibrations or temperature. The electrode has drawn O outwards, so that the oxide's outer layers are rebuilt and have O vacancies of their own. "], "members": [{"member": "4.3 Å inside the electrode from interface 1, where N62 had six Ta", "note": "The clean oxide has filled states of its own in its gap, 0.5 eV under the Fermi level in r²SCAN.", "HSE06": -0.01, "LAK": -0.02, "r²SCAN": -0.02, "PBEsol": -0.01}, {"member": "in the electrode's outer plane at interface 1, where N107 had five Ta", "note": "The clean oxide has filled states of its own in its gap, 0.5 eV under the Fermi level in r²SCAN.", "HSE06": -0.05, "LAK": -0.03, "r²SCAN": -0.04, "PBEsol": -0.03}], "agreement": {"margin": 0.02, "all methods": {"on_each_member's_sign": {"agree": 1, "disagree": 0, "too_close_to_tell": 1}, "on_each_pair's_order": {"agree": 0, "disagree": 0, "too_close_to_tell": 1}}, "LAK against HSE06": {"on_each_member's_sign": {"agree": 1, "disagree": 0, "too_close_to_tell": 1}, "on_each_pair's_order": {"agree": 0, "disagree": 0, "too_close_to_tell": 1}, "mean_difference": 0.005, "mean_absolute_difference_as_percent_of_the_mean_size": 50.0, "mean_absolute_difference_in_changes_between_members_as_percent_of_their_mean_size": 75.0}, "r²SCAN against HSE06": {"on_each_member's_sign": {"agree": 1, "disagree": 0, "too_close_to_tell": 1}, "on_each_pair's_order": {"agree": 0, "disagree": 0, "too_close_to_tell": 1}, "mean_difference": 0.0, "mean_absolute_difference_as_percent_of_the_mean_size": 33.3, "mean_absolute_difference_in_changes_between_members_as_percent_of_their_mean_size": 50.0}, "PBEsol against HSE06": {"on_each_member's_sign": {"agree": 1, "disagree": 0, "too_close_to_tell": 1}, "on_each_pair's_order": {"agree": 0, "disagree": 0, "too_close_to_tell": 1}, "mean_difference": 0.01, "mean_absolute_difference_as_percent_of_the_mean_size": 33.3, "mean_absolute_difference_in_changes_between_members_as_percent_of_their_mean_size": 50.0}}}]}